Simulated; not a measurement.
{"formula": "Cu2FeSnSe4", "space_group": "I-42m", "property": "Mössbauer parameters", "of": {"nucleus": "119Sn"}, "method": {"name": "r²SCAN", "program": "dft", "known_error": "In our tests its isomer shifts missed 27 measured ones by 0.12 mm/s on average, and its splittings were typically a quarter off, and too large for tin(II)."}, "notes": ["The parameters are for atoms at rest. The splitting has the sign of eQVzz, for the excited nucleus's tabulated quadrupole moment Q of −132 mb (Stone, IAEA, INDC(NDS)-0833, 2021).", "The hyperfine field rests on the calculated magnetic order, leaves out its orbital and dipolar parts, and isn't given as a value. At Sb in Pd₂MnSb it was 15% too large (Phys. Rev. C 13, OSTI 7362589).", "The isomer shift is against CaSnO₃ or SnO₂, from the density at the nucleus by a straight line that is fitted to measured shifts. How well it ranks similar crystals hasn't been tested.", "Spin–orbit coupling is left out, which can move the gradients at and beside Sn. In our tests it moved some heavy elements' by next to nothing, and Bi's in Bi₂Se₃ by over half.", "The gradients are those of the magnetic state, whose order, uneven filling of the orbitals or slight distortion can give a site a gradient or an asymmetry that the structure's symmetry forbids.", "The remaining notes are on the crystal's structure and ground state.", "r²SCAN can choose the wrong magnetic order, or give one to a crystal that really has none."], "caution": "The crystal's structure or ground state is in some doubt; see the notes after the results.", "structure": {"cell": {"a": 5.73, "c": 11.207}, "sites": [["Cu", "4d", 0, 0.5, 0.25], ["Fe", "2a", 0, 0, 0], ["Sn", "2b", 0, 0, 0.5], ["Se", "8i", 0.2381, 0.2381, 0.1334]], "relaxed_in": "r²SCAN", "starting_structure": "a calculated one from the Materials Project"}, "values": {"sites": {"Sn": {"isomer_shift_mm_per_s": 2.05, "quadrupole_splitting_mm_per_s": -0.09, "Vzz_1e21_V_per_m2": 1.06, "asymmetry": 0.16, "Vzz_axis": "along c", "contact_hyperfine_field_T": null}}}, "ground_state": {"method": "r²SCAN", "program": "dft", "energy_above_hull_meV_per_atom": 15, "magnetic_order": "antiferromagnetic"}, "notes_on_the_results": {"notes": ["At Sn the calculation gives a contact hyperfine field of size 7.4 T.", "By Löwdin's projections, Sn's valence shell holds 1.39 s and 2.01 p electrons, of which the p orbital along the axis of Vzz holds 0.66 electrons, and the two across it 0.67 each on average. These counts move charge from anions to cations, so they compare only between sites with like neighbours, and to about 0.03 electron. So small an imbalance says little about the gradient. In a few test crystals an s electron was worth about +3.6 mm/s of shift, and a p electron −0.4.", "The remaining notes are on the crystal's structure and ground state.", "Without a U, the gap in r²SCAN of a compound with moments on an open d shell can be several times too narrow."]}, "run_times": {"this_property": ["r²SCAN single point with electric field gradients (16 atoms, 216 k-points, spin-polarised): 1.7 min on 16 vCPUs (AMD EPYC).", "r²SCAN single point (16 atoms, 216 k-points, spin-polarised): 2.4 min on 16 vCPUs (AMD EPYC).", "Together these used 66 vCPU-minutes."]}}